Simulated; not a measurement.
{"formula": "Tl3PaI2Br6", "space_group": "C2/m", "property": "orbital make-up of the electronic states", "method": {"name": "r²SCAN+rVV10, with Löwdin's projections of the states", "program": "our DFT code", "known_error": "In our tests on 61 crystals, our DFT code and VASP agreed within 0.05 eV on a centre and 1 point on a share nine times in ten, but another choice of orbitals often changes a share by 10 to 60% of itself, and typically moves a centre by 0.1 eV, or by 0.3 for an early metal's d and 0.7 for a metal's p."}, "notes": ["Our DFT code projects the states on free atoms' orbitals, made orthogonal by Löwdin's method, and our own script averages over energy, so counts and shares are approximate.", "A shell's centre is the mean energy of the middle 80% of its filled states, over all its element's atoms, and its marks are the means around their 10% and 90% points. Its count includes its share of the bonds, so a formally empty shell has one too.", "Energies are from the valence-band top, and states are counted down to −12 eV, or −17 for Tl 6s, Tl 6p, Pa 6d, I 5p and Br 4p. A shell may have gaps between its marks, so its centre is a mean and needn't be a level. Weight in a distant band can pull a mark far out, and the centre too.", "In reality the 5f states of Pa are much changed by spin–orbit coupling and by correlation, which are left out, so their figures are only a rough guide.", "The shares of the highest filled and the lowest empty state are means over any states that are degenerate with them. Those within 0.3 eV can differ, since a flatter band nearby can outweigh that state.", "The rest of the states lies in shells that aren't named, such as most elements' outer s, or in no orbital, as between the atoms. Most metals' empty p shells aren't projected on, so their neighbours' counts and shares take in part of that weight.", "The d shell of Pa is wide enough to take in part of the neighbours' states, so its weight in the filled states can be too high.", "These states are calculated without spin–orbit coupling, which would split Br 4p, I 5p and Tl 6p, and could mix or swap the make-up of the band edges.", "The remaining notes are on the crystal's structure and ground state.", "Few compounds of Pa have been made, so a missing competing phase is likelier than usual.", "The ground state's two gaps alone don't show whether spin–orbit coupling has inverted the bands.", "Where empty 5f levels set the gap, that in r²SCAN+rVV10 can be far narrower than a hybrid functional's, and we haven't tested it against measurement.", "With spin–orbit coupling a gap in r²SCAN+rVV10 is usually too narrow, unless the bands are inverted, so it needn't be nearer the real one than the gap without."], "structure": {"cell": {"a": 17.011, "b": 9.072, "c": 6.18, "beta": 90.4}, "sites": [["Tl", "2a", 0, 0, 0], ["Tl", "4f", 0.25, 0.25, 0.5], ["Pa", "2d", 0, 0.5, 0.5], ["I", "4i", 0.1913, 0, 0.1271], ["Br", "4i", 0.3716, 0, 0.7554], ["Br", "8j", 0.0722, 0.2877, 0.7395]], "relaxed_in": "r²SCAN+rVV10", "starting_structure": "a calculated one from the Alexandria database"}, "values": {"filled_shells": {"Tl 6s": {"electrons_per_atom": 2.0, "centre_eV": -4.27, "lower_mark_eV": -5.3, "upper_mark_eV": -1.0}, "Tl 6p": {"electrons_per_atom": 0.8, "centre_eV": null, "lower_mark_eV": null, "upper_mark_eV": -1.0}, "Pa 6d": {"electrons_per_atom": 2.6, "centre_eV": null, "lower_mark_eV": null, "upper_mark_eV": -2.8}, "Pa 5f": {"electrons_per_atom": 1.6, "centre_eV": -2.56, "lower_mark_eV": -3.2, "upper_mark_eV": -1.3}, "I 5p": {"electrons_per_atom": 5.4, "centre_eV": -0.86, "lower_mark_eV": -2.4, "upper_mark_eV": -0.2}, "Br 4p": {"electrons_per_atom": 5.1, "centre_eV": -3.0, "lower_mark_eV": -4.4, "upper_mark_eV": -2.1}}, "shares_within_0.3_eV_of_the_valence_band_top_percent": {"I 5p": 78, "Tl 6s": 14, "Br 4p": 2, "Pa 5f": 2, "Tl 6p": 2, "Pa 6d": 1, "the rest": 1}, "shares_within_0.3_eV_of_the_conduction_band_bottom_percent": {"Pa 5f": 94, "Br 4p": 5, "Tl 6p": 1, "the rest": 1}, "shares_of_the_highest_filled_state_percent": {"I 5p": 78, "Tl 6s": 16, "Pa 5f": 3, "Br 4p": 2, "the rest": 1}, "shares_of_the_lowest_empty_state_percent": {"Pa 5f": 99}}, "ground_state": {"method": "r²SCAN+rVV10", "program": "our DFT code", "energy_above_hull_meV_per_atom": 58, "magnetic_order": "none"}, "notes_on_the_results": {"notes": ["Part of Tl 6p lies far down, among the s bands, which pull its lower mark down to −13.2 eV, and can pull its centre too, which comes out at −3.76 eV, so neither is given as a value.", "Part of Pa 6d lies far down, among the s bands, which pull its lower mark down to −15.3 eV, and can pull its centre too, which comes out at −5.48 eV, so neither is given as a value."]}, "run_times": {"this_property": ["Our DFT code, r²SCAN+rVV10 single point with density of states (12 atoms, 80 k-points, 441-point k-mesh for the density of states): 31 s on 16 vCPUs (AMD EPYC)."]}}